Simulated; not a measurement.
{"formula": "La2YAu3", "space_group": "Cmmm", "property": "Bader charges", "method": {"name": "r²SCAN, with Bader's analysis of the density", "program": "our DFT code", "known_error": "In our tests on over 100 crystals, our DFT code's and VASP's mean charges of an element differed by 0.01 e in the median, and by about 0.3 e at most, in perchlorates, where our DFT code's match a calculation with all the electrons."}, "notes": ["Sites are numbered by element in the order of the structure's list, and are given only where an element's atoms differ by 0.05 e or more.", "A Bader charge is not an oxidation state: in a salt it's usually smaller, and in an alloy it also counts how the atoms share the space.", "Our own script averages the atoms' charges, and gives any maximum of the density on a bond between two like atoms of a non-metal or metalloid to those atoms.", "Electrons between the atoms, as in an electride, count as an atom's unless the density has a maximum there.", "The values leave out spin–orbit coupling."], "values": {"mean_charges_e": {"La": 1.46, "Y": 1.75, "Au": -1.56}, "charges_of_unlike_sites_e": {"Au1": -1.51, "Au2": -1.58}, "mean_basin_volumes_Å3": {"La": 22.7, "Y": 15.7, "Au": 30.6}}, "structure": {"cell": {"a": 5.135, "b": 15.968, "c": 3.728}, "sites": [["La", "4i", 0, 0.3309, 0], ["Y", "2a", 0, 0, 0], ["Au", "2c", 0.5, 0, 0.5], ["Au", "4j", 0, 0.1496, 0.5]], "relaxed_in": "r²SCAN", "starting_structure": "a calculated one from the Alexandria database"}, "ground_state": {"method": "r²SCAN", "program": "our DFT code", "energy_above_hull_meV_per_atom": 64, "magnetic_order": "none"}, "run_times": {"this_property": ["Our DFT code, r²SCAN single point with Bader charges (6 atoms, 560 k-points): 27 s on 4 vCPUs (Intel Xeon)."]}}